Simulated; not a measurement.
{"formula": "Pd2Pt3Ga8", "space_group": "Cmmm", "property": "orbital make-up of the electronic states", "method": {"name": "r²SCAN, with Löwdin's projections of the states", "program": "our DFT code", "known_error": "In our tests on 61 crystals, our DFT code and VASP agreed within 0.05 eV on a centre and 1 point on a share nine times in ten, but another choice of orbitals often changes a share by 10 to 60% of itself, and typically moves a centre by 0.1 eV, or by 0.3 for an early metal's d and 0.7 for a metal's p."}, "notes": ["Our DFT code projects the states on free atoms' orbitals, made orthogonal by Löwdin's method, and our own script averages over energy, so counts and shares are approximate.", "A shell's centre is the mean energy of the middle 80% of its filled states, over all its element's atoms, and its marks are the means around their 10% and 90% points. Its count includes its share of the bonds, so a formally empty shell has one too.", "Energies are from the Fermi level, and states are counted down to −12 eV, or −17 for Ga 4s and Ga 4p. A shell may have gaps between its marks, so its centre is a mean and needn't be a level. Weight in a distant band can pull a mark far out, and the centre too.", "Densities of states are of both spins, and are converged to about 5%, except beside narrow peaks and in dips. Those at the Fermi level are averaged over about 0.1 eV, so beside a steep edge they take in its tail.", "The rest of the states lies in shells that aren't named, such as most elements' outer s, or in no orbital, as between the atoms. Most metals' empty p shells aren't projected on, so their neighbours' counts and shares take in part of that weight.", "These states are calculated without spin–orbit coupling, which would split Pt 5d."], "structure": {"cell": {"a": 8.436, "b": 11.965, "c": 4.262}, "sites": [["Pd", "4i", 0, 0.2467, 0], ["Pt", "2a", 0, 0, 0], ["Pt", "4h", 0.2474, 0, 0.5], ["Ga", "4j", 0, 0.1353, 0.5], ["Ga", "4j", 0, 0.3753, 0.5], ["Ga", "8p", 0.2366, 0.3723, 0]], "relaxed_in": "r²SCAN", "starting_structure": "a calculated one from the Alexandria database"}, "values": {"filled_shells": {"Pd 4d": {"electrons_per_atom": 9.2, "centre_eV": -4.14, "lower_mark_eV": -5.9, "upper_mark_eV": -2.5}, "Pt 5d": {"electrons_per_atom": 9.0, "centre_eV": -4.13, "lower_mark_eV": -6.5, "upper_mark_eV": -2.2}, "Ga 4s": {"electrons_per_atom": 1.1, "centre_eV": -7.04, "lower_mark_eV": -9.9, "upper_mark_eV": -1.6}, "Ga 4p": {"electrons_per_atom": 2.0, "centre_eV": -4.24, "lower_mark_eV": -8.7, "upper_mark_eV": -0.8}}, "states_at_the_fermi_level_per_eV_per_atom": 0.36, "mean_states_per_eV_per_atom_in_ranges_from_the_fermi_level": {"−1.5 to 0 eV": 0.33, "−0.3 to 0 eV": 0.33, "0 to 0.3 eV": 0.33, "0 to 1.5 eV": 0.29}, "shares_at_the_fermi_level_percent": {"Ga 4p": 42, "Ga 4s": 26, "Pt 5d": 16, "Pd 4d": 10, "the rest": 6}, "states_at_the_fermi_level_per_eV_per_atom_of_its_element": {"Pd 4d": 0.23, "Pt 5d": 0.25, "Ga 4s": 0.15, "Ga 4p": 0.25}}, "ground_state": {"method": "r²SCAN", "program": "our DFT code", "energy_above_hull_meV_per_atom": 101, "magnetic_order": "none"}, "notes_on_the_results": {"notes": ["Within 1.5 eV of the Fermi level the density of states, per eV and atom and averaged over about 0.1 eV, is highest (0.43) at the lower end of that range. Within 1.5 eV of the Fermi level it is lowest (0.25) at −0.80 eV."]}, "run_times": {"this_property": ["Our DFT code, r²SCAN single point with density of states (13 atoms, 200 k-points, 1,600-point k-mesh for the density of states): 60 s on 16 vCPUs (Intel Xeon)."]}}